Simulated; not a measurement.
{"formula": "MnNpBr6", "space_group": "R-3", "property": "effective masses", "method": {"name": "r²SCAN+U+rVV10 without spin–orbit coupling or phonons, as the bare bands' conductivity masses, averaged over each edge's carriers at 300 K", "program": "The DFT code and BoltzTraP2 26.3.1"}, "notes": ["A carrier's mass is the harmonic mean over directions.", "The distance to the next band is the least at one k-point, among the states within 0.1 eV of the edge.", "A density-of-states mass is that of one band with both spins which would hold as many carriers.", "The moments are held in their order, which a real crystal may have lost at 300 K. Another order, even of nearly the same energy, can halve or double a heavy mass.", "These masses can depend strongly on the U, and with the same U two codes differed by a quarter in one of our tests. Real carriers in such a crystal may hop as small polarons, which are left out.", "In reality an actinide's 5f bands are much changed by spin–orbit coupling and by correlation, which are left out, so the figures for any edge that is made of them are only a rough guide.", "Coordinates of k are in the reciprocal axes of the conventional cell.", "The remaining notes are on the crystal's structure and ground state.", "A partly filled 5f shell has several states in r²SCAN, and a calculation can end in one that is up to 0.1 eV per atom above the lowest, with another gap and another ranking of the magnetic orders.", "The ground state's moments on neptunium are the spins alone, without the orbital moments that spin–orbit coupling brings. The real moments on neptunium, and their order, may be quite different, or they may vanish.", "r²SCAN puts the filled 5f levels of neptunium too high and the empty ones too low, so the real gap may be much wider than r²SCAN's, as it was by 1.5 to 2 eV in our tests of three dioxides.", "r²SCAN+U+rVV10 can choose the wrong magnetic order, or give one to a crystal that really has none."], "caution": "Some of these results are doubtful; see the notes after them.", "structure": {"cell": {"a": 6.7, "c": 18.705}, "sites": [["Mn", "3a", 0, 0, 0], ["Np", "3b", 0, 0, 0.5], ["Br", "18f", 0.0053, 0.335, 0.7481]], "relaxed_in": "r²SCAN+U+rVV10 (U = 1.7 eV on Mn)", "starting_structure": "a calculated one from the Alexandria database"}, "values": {"electron_mass_mₑ": 7.3, "electron_masses_by_direction_mₑ": {"in the ab plane": 12, "along c": 4.2}, "electron_density_of_states_mass_mₑ": 4.0, "effective_density_of_conduction_states_at_300_K_per_cm3": 2e+20, "conduction_bottom_at": "zone-boundary point k = (0, 0, 1.5)", "distance_to_the_next_conduction_band_of_its_spin_eV": 0.05, "distance_to_the_conduction_bottom_of_the_other_spin_eV": 0.79, "hole_mass_mₑ": 3.1, "hole_masses_by_direction_mₑ": {"in the ab plane": 3.2, "along c": 3.0}, "hole_density_of_states_mass_mₑ": 5.2, "effective_density_of_valence_states_at_300_K_per_cm3": 3e+20, "valence_top_at": "zone-boundary point k = (0.5, 0, 0.5)", "distance_to_the_next_valence_band_of_its_spin_eV": 0.0, "distance_to_the_valence_top_of_the_other_spin_eV": 0.65}, "ground_state": {"method": "r²SCAN+U+rVV10", "program": "dft", "energy_above_hull_meV_per_atom": 12, "magnetic_order": "ferromagnetic"}, "notes_on_the_results": {"notes": ["The gap of these bands, 1.28 eV, is well under HSE06's, 2.43, so their edges may be other states than the real ones, or have other shapes."], "on_the_method": {"known_error": "We have no test on magnets or on bands as narrow as its electrons' and holes', whose masses depend strongly on the functional and the U, and whose real carriers often hop as small polarons."}}, "run_times": {"this_property": ["r²SCAN+U+rVV10 single point with band energies, 5 runs (8 atoms, 180 k-points, spin-polarised): from 52 s (bands at 320 k-points) to 2.4 min (bands at 273 k-points) on 16 vCPUs, summing to 8.9 min.", "BoltzTraP2, band interpolation and Boltzmann transport (8 atoms, 8 bands, 651 irreducible k-points): 12 s on 4 vCPUs (Intel Xeon).", "Together these used 2.4 vCPU-hours."]}}